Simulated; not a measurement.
{"formula": "Ag2Au6Ge", "space_group": "Cmmm", "property": "plasma frequency and Fermi velocity", "method": {"name": "r²SCAN", "program": "The DFT code and BoltzTraP2 26.3.1", "known_error": "In our tests on 28 metals, its plasma frequencies missed the measured ones by 13% in the median and were mostly too high, most of all in the magnets Fe and FeSn, at 1.7 and 2.6 times the measured."}, "notes": ["BoltzTraP2 interpolated the bands from 2564 irreducible k-points. The sums over the Fermi surface are at 300 K, without spin–orbit coupling. The plasma frequency is Drude's, unscreened. All electrons are taken to have one mean free path λ, which isn't calculated. Correlations that make electrons heavier are left out."], "values": {"plasma_frequency_eV": 6.54, "rms_fermi_velocity_1e5_m_per_s": 9.96, "resistivity_times_mean_free_path_1e-16_ohm_m2": 12.1, "lowest_plasma_frequency_eV": 5.72, "highest_plasma_frequency_eV": 7.89, "resistivity_times_mean_free_path_along_best_axis_1e-16_ohm_m2": 8.18, "resistivity_times_mean_free_path_along_worst_axis_1e-16_ohm_m2": 15.9}, "structure": {"cell": {"a": 8.004, "b": 14.16, "c": 2.842}, "sites": [["Ag", "4i", 0, 0.1843, 0], ["Au", "4g", 0.1713, 0, 0], ["Au", "8q", 0.1799, 0.3393, 0.5], ["Ge", "2c", 0.5, 0, 0.5]], "relaxed_in": "r²SCAN", "starting_structure": "a calculated one from the Alexandria database"}, "ground_state": {"method": "r²SCAN", "program": "dft", "energy_above_hull_meV_per_atom": 87, "magnetic_order": "none"}, "notes_on_the_results": {"notes": ["The plasma frequency is 7.89 eV along c, 5.78 along b and 5.72 along a, with a root mean square of 6.54. On their own k-mesh, these sums have 0.30 states per eV and atom at the Fermi level.", "The resistivity times λ is 8.18 × 10⁻¹⁶ Ω m² along c, 15.8 along b and 15.9 along a, with a harmonic mean of 12.1.", "The remaining notes are on the crystal's structure and ground state.", "The crystal's relaxation began in space group C2/m with 9 atoms in the primitive cell, and ended within 0.03 Å of the higher symmetry of space group Cmmm."]}, "run_times": {"this_property": ["r²SCAN single point with band energies, 10 runs (9 atoms, 270 k-points): from 8 s (bands at 130 k-points) to 68 s (bands at 855 k-points) on 16 vCPUs, summing to 4.2 min.", "BoltzTraP2, band interpolation and Boltzmann transport, 4 runs (9 atoms, 7 bands): from 12 s (335 irreducible k-points) to 34 s (2,564 irreducible k-points) on 4 vCPUs (Intel Xeon), summing to 73 s.", "Together these used 73 vCPU-minutes."]}}